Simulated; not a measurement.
{"formula": "WO3", "space_group": "Pbcm", "property": "surface energy and band edges", "of": {"face": "(0 1 0)", "termination": "O, with W at 1.76 Å beneath it as cut"}, "method": {"name": "r²SCAN on a slab, with HSE06 for the band edges that are marked so", "program": "dft", "known_error": "In our tests on ten faces, ionisation energies were on average 0.4 eV off in HSE06 and 0.8 in r²SCAN, and up to 1.1 and 1.7 too low (MgO), and seven faces' affinities 0.3 and 0.4 eV off on average, and up to 0.9 and 1.2; the surface energy is untested."}, "notes": ["The cut isn't flat, but goes round some atoms.", "The cut breaks 6.9 W–O (2.11 Å) bonds per nm², for the two new faces together.", "The slab is bare and stoichiometric. A learned potential (PET-OMat) chose its cut and starting positions, from which r²SCAN relaxed it, with its middle held. A reconstruction may have been missed.", "The values leave out spin–orbit coupling.", "The remaining notes are on the crystal's structure and ground state.", "A real form can lie above another if it is made at high pressure or temperature. DFT can also misrank two forms, as r²SCAN puts rutile above anatase, and hcp Co above bcc.", "The gap in r²SCAN is typically 20 to 30% too narrow, by our tests."], "caution": "Some of these results are doubtful; see the notes after them.", "values": {"surface_energy_J_per_m2": null, "ionisation_energy_eV": 8.06, "electron_affinity_eV": 6.16, "ionisation_energy_hse06_eV": 8.79, "electron_affinity_hse06_eV": 6.01, "gap_at_face_eV": 1.9, "tensile_surface_stress_averaged_over_directions_N_per_m": 3.6, "outer_atoms_move_out_from_slab_middle_A": {"O": 0.17}}, "measured": ["Measured on WO3 (P21/c): electron affinity 6.4 eV."], "structure": {"cell": {"a": 3.874, "b": 7.728, "c": 7.461}, "sites": [["W", "4d", 0.0495, 0.2182, 0.25], ["O", "4c", 0.9957, 0.25, 0], ["O", "4d", 0.005, 0.9905, 0.25], ["O", "4d", 0.4958, 0.7374, 0.25]], "relaxed_in": "r²SCAN", "starting_structure": "a calculated one from the Materials Project", "slab": {"atoms": 48, "thickness_A": 23.2, "surface_cell": {"a": 3.87, "b": 7.46, "gamma": 90.0}}}, "ground_state": {"method": "r²SCAN", "program": "dft", "energy_above_hull_meV_per_atom": 7, "magnetic_order": "none"}, "notes_on_the_results": {"notes": ["Relaxed in a learned potential, the crystal would itself distort in this face's cell. That may have lowered the surface energy by up to 0.12 J/m², so it isn't given as a value. The slab's free planes may have distorted too, so its other values are less sure.", "The surface stress isn't converged with thickness: a thinner slab gives 2.5 N/m.", "The remaining notes are on the crystal's structure and ground state.", "The crystal's relaxation began in space group P2_1/c with 16 atoms in the primitive cell, and ended within 0.03 Å of the higher symmetry of space group Pbcm.", "The crystal lies 7 meV per atom above another structure of this formula, a measured one (COD 2106293) in space group P-1."]}, "run_times": {"this_property": ["The learned potential PET-OMat, first guess at the structure, which DFT may not use (16 atoms): 10 s on 4 vCPUs (AMD EPYC).", "The learned potential PET-OMat, screening and relaxations of candidate slabs, 4 runs (at most 128 atoms): from 2.6 min (1 face) to 9.3 min (12 faces) on 16 vCPUs (AMD EPYC), summing to 19 min.", "r²SCAN relaxation in a fixed cell, 8 runs (cell with vacuum): from 21 s (32 atoms, 15 k-points, 7 steps) to 1.7 min (96 atoms, 6 k-points, 8 steps) on 16 vCPUs, summing to 6.8 min.", "r²SCAN single point, 10 runs (cell with vacuum): from 9 s (32 atoms, 18 k-points) to 44 s (96 atoms, 9 k-points) on 16 vCPUs, summing to 4.3 min.", "r²SCAN single point, 5 runs: from 9 s (16 atoms, 63 k-points) to 23 s (32 atoms, 8 k-points, cell with vacuum) on 4 vCPUs (AMD EPYC), summing to 76 s.", "r²SCAN single point with band energies, 4 runs (cell with vacuum): from 46 s (48 atoms, 18 k-points, bands at 35 k-points) to 86 s (96 atoms, 9 k-points, bands at 16 k-points) on 16 vCPUs (AMD EPYC), summing to 4.5 min.", "r²SCAN single point with band energies, 2 runs (16 atoms, bands at 1 k-point): 7 s (54 k-points) and 8 s (45 k-points) on 4 vCPUs (AMD EPYC).", "HSE06 single point (16 atoms, 54 k-points): 20 s on 16 vCPUs (AMD EPYC).", "HSE06 single point, 3 runs (cell with vacuum): from 4.5 min (32 atoms, 8 k-points) to 22 min (64 atoms, 4 k-points) on 16 vCPUs, summing to 44 min.", "Together these used 21 vCPU-hours.", "These runs were for 4 cuts of its faces together."]}}